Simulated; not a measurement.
{"formula": "Zn3MnF8", "space_group": "Cm", "property": "Bader charges", "method": {"name": "r²SCAN+U (U = 1.7 eV on Mn), with Bader's analysis of the density", "program": "our DFT code", "known_error": "In our tests on over 100 crystals, our DFT code's and VASP's mean charges of an element differed by 0.01 e in the median, and by about 0.3 e at most, in perchlorates, where our DFT code's match a calculation with all the electrons."}, "notes": ["A Bader charge is not an oxidation state: in a salt it's usually smaller, and in an alloy it also counts how the atoms share the space.", "Our own script averages the atoms' charges, and gives any maximum of the density on a bond between two like atoms of a non-metal or metalloid to those atoms.", "The remaining notes are on the crystal's structure and ground state.", "In our tests on five chlorides and bromides, the gap in r²SCAN with a U was up to 1.5 eV too narrow. We have tested no fluoride, whose gap may be several eV too narrow.", "r²SCAN+U can choose the wrong magnetic order, or give one to a crystal that really has none."], "values": {"mean_charges_e": {"Zn": 1.53, "Mn": 1.66, "F": -0.78}, "mean_basin_volumes_Å3": {"Zn": 9.1, "Mn": 10.6, "F": 14.9}}, "structure": {"cell": {"a": 12.852, "b": 3.978, "c": 6.709, "beta": 104.51}, "sites": [["Zn", "2a", 0, 0, 0], ["Zn", "2a", 0.1059, 0, 0.5871], ["Zn", "2a", 0.2987, 0, 0.985], ["Mn", "2a", 0.4053, 0, 0.569], ["F", "2a", 0.0502, 0, 0.2924], ["F", "2a", 0.1366, 0, 0.9122], ["F", "2a", 0.264, 0, 0.6688], ["F", "2a", 0.3263, 0, 0.2761], ["F", "2a", 0.464, 0, 0.9376], ["F", "2a", 0.5753, 0, 0.5931], ["F", "2a", 0.8373, 0, 0.9783], ["F", "2a", 0.9462, 0, 0.6495]], "relaxed_in": "r²SCAN+U (U = 1.7 eV on Mn)", "starting_structure": "a calculated one from the Alexandria database"}, "ground_state": {"method": "r²SCAN+U", "program": "our DFT code", "energy_above_hull_meV_per_atom": 69, "magnetic_order": "antiferromagnetic"}, "notes_on_the_results": {"notes": ["The basins leave out 6% of the cell, where the density is under 0.001 electrons per bohr³."]}, "run_times": {"this_property": ["Our DFT code, r²SCAN+U single point with Bader charges (24 atoms, 144 k-points, spin-polarised): 1.9 min on 16 vCPUs (AMD EPYC)."]}}